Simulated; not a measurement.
{"formula": "WO(P2O7)", "space_group": "Pnma", "property": "spin–orbit splittings at the band edges", "method": {"name": "r²SCAN with spin–orbit coupling", "program": "dft", "known_error": "In our tests on 11 semiconductors with no atom heavier than tellurium, r²SCAN's split-off energies were typically 5% under the measured ones (in Carrier and Wei, arXiv:cond-mat/0403409), while its gaps are usually too narrow, and its spin splittings have had only one test against measurement (Sakano et al., arXiv:1205.3005)."}, "notes": ["The bands, and so the gap, were made self-consistent with spin–orbit coupling, with no atom moved.", "The crystal has an inversion, which with time reversal keeps every level twofold, so no band's spins are split.", "The remaining notes are on the crystal's structure and ground state.", "A real form can lie above another if it is made at high pressure or temperature. DFT can also misrank two forms, as r²SCAN puts rutile above anatase, and hcp Co above bcc.", "The gap in r²SCAN+rVV10 is typically 20 to 30% too narrow, by our tests."], "values": {"r²SCAN_gap_without_the_coupling_eV": 2.53, "r²SCAN_gap_with_the_coupling_eV": 2.52, "valence_top_at": "Γ", "conduction_bottom_at": "Γ", "valence_spin_splitting_meV": 0, "valence_spin_splitting_coefficient_α_eV_Å": 0, "conduction_spin_splitting_meV": 0, "conduction_spin_splitting_coefficient_α_eV_Å": 0}, "structure": {"cell": {"a": 16.354, "b": 5.164, "c": 6.64}, "sites": [["W", "4c", 0.1254, 0.25, 0.1158], ["P", "4c", 0.3333, 0.25, 0.2854], ["P", "4c", 0.4254, 0.25, 0.9001], ["O", "4c", 0.0131, 0.25, 0.6371], ["O", "4c", 0.0243, 0.25, 0.0697], ["O", "4c", 0.2546, 0.25, 0.173], ["O", "4c", 0.4065, 0.25, 0.134], ["O", "8d", 0.1248, 0.5143, 0.318], ["O", "8d", 0.1556, 0.5104, 0.9171]], "relaxed_in": "r²SCAN+rVV10", "starting_structure": "a calculated one from the Materials Project"}, "ground_state": {"method": "r²SCAN+rVV10", "program": "dft", "energy_above_hull_meV_per_atom": 14, "magnetic_order": "none"}, "notes_on_the_results": {"notes": ["Without the coupling, neither edge is a threefold level that lies clear of the other bands, so no split-off energy is given.", "The remaining notes are on the crystal's structure and ground state.", "The crystal lies 14 meV per atom above another structure of this formula, one from the Materials Project in space group C2/m."]}, "run_times": {"this_property": ["r²SCAN single point (44 atoms, 18 k-points): 23 s on 4 vCPUs (AMD EPYC).", "r²SCAN single point (44 atoms, 72 k-points): 15 s on 16 vCPUs (AMD EPYC).", "r²SCAN single point with band energies (44 atoms, 18 k-points, bands at 48 k-points): 21 s on 16 vCPUs (AMD EPYC).", "r²SCAN single point with band energies (44 atoms, 18 k-points, bands at 4 k-points): 22 s on 4 vCPUs (AMD EPYC).", "r²SCAN+SOC single point with band energies (44 atoms, 18 k-points, with a search for the band edges over many further k-points): 39 s on 16 vCPUs (AMD EPYC).", "Together these used 23 vCPU-minutes."]}}